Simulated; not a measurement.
{"formula": "CaPd2", "space_group": "Fd-3m", "property": "electron–phonon coupling and superconductivity", "method": {"name": "Harmonic phonons and their coupling to the electrons by linear response in r²SCAN, without spin–orbit coupling, and then the isotropic Eliashberg equations, with an assumed μ* of 0.13, the conventional value (arXiv:cond-mat/9604124), which we take at the phonons' root mean square energy", "program": "dft", "known_error": "In our tests on 39 superconductors it gave 0.3 to 5.5 times the measured transition temperature, and typically 1.3 times, on 20 its λ was typically 1.5 times the value inferred from experiment, and a few metals that hardly superconduct, or don't, got transitions of up to 12 K."}, "notes": ["The mesh of phonons stands for a supercell 13 Å wide. The electrons' smearing of 0.4 eV, with which the phonons were calculated, can hide a weak charge-density wave. For the sums over the Fermi surface, the phonons and their coupling were interpolated onto a much denser mesh.", "A transition temperature of zero means that none was found down to 0.1 K."], "caution": "Some of these results are doubtful; see the notes after them.", "values": {"electron_phonon_coupling_lambda": 0.23, "lambda_by_the_element_that_moves": {"Ca": 0.04, "Pd": 0.19}, "three_lowest_branches_share_of_lambda_percent": 41, "most_strongly_coupled_share_of_the_zone_that_gives_half_of_lambda_percent": 42, "superconducting_temperature_K": 0.0, "superconducting_temperature_at_other_mu_star_K": {"0.10": 0, "0.16": 0}, "superconducting_temperature_anisotropic_K": 0.0, "sommerfeld_coefficient_with_phonon_enhancement_mJ_per_K2_per_mol_of_formula_units": 5.4, "states_of_both_spins_at_fermi_level_per_eV_per_atom": 0.63, "plasma_energy_eV": 3.8, "root_mean_square_fermi_speed_1e6_m_per_s": 0.41, "coupling_weighted_logarithmic_mean_phonon_energy_meV": 11, "coupling_weighted_root_mean_square_phonon_energy_meV": 13, "lambda_times_mean_square_phonon_energy_meV2": 40, "phonon_energy_below_which_half_of_lambda_lies_meV": 10, "highest_phonon_energy_meV": 31}, "structure": {"origin_choice": 2, "cell": {"a": 7.668}, "sites": [["Ca", "8a", 0.125, 0.125, 0.125], ["Pd", "16d", 0.5, 0.5, 0.5]], "relaxed_in": "r²SCAN", "starting_structure": "a calculated one from the Materials Project"}, "ground_state": {"method": "r²SCAN", "program": "dft", "energy_above_hull_meV_per_atom": 0, "magnetic_order": "none"}, "notes_on_the_results": {"notes": ["The density of states is averaged over much less than 0.1 eV, and a mean over that range differs from it.", "With an eighth of the points on the mesh for the Fermi surface, λ comes out 3% lower. The density of states on the mesh for the Fermi surface is 3% above the converged one, so λ is probably about as much too high. The figure that is given for the states at the Fermi level is the converged one, and not the mesh's. There were 2 runs, in which the phonons' mesh, the k-points and the Fermi surface's mesh stood for supercells of the following widths. At 13, 40 and 106 Å, the Fermi surface wasn't well resolved, and λ was 0.24. The run at 13, 40 and 159 Å gave this result. The phonons' own mesh wasn't refined. At q = (0.5, 0.5, 0.5) in the reciprocal axes of the cell that is given, where a distortion would double the primitive cell, the phonons are merely interpolated, so an instability there could be missed.", "The Fermi level lies on a narrow peak, where the density of states is 32% above its mean over about 0.2 eV either way. The smeared phonons don't feel that peak, and scattering would wash it out, so λ may be too high.", "The remaining notes are on the crystal's structure and ground state.", "Learned potentials relaxed some other structures of this formula and put them higher, and DFT didn't calculate them, so one may still be lower."]}, "run_times": {"this_property": ["r²SCAN single point, 2 runs (6 atoms): 7 s (5×5×5 k-mesh) and 8 s (9×9×9 k-mesh) on 4 vCPUs (AMD EPYC).", "r²SCAN relaxation (6 atoms, 7×7×7 k-mesh, 2 steps): 5 s on 4 vCPUs (AMD EPYC).", "r²SCAN DFPT electron–phonon coupling with its ground state, Boltzmann resistivity and Eliashberg equations (6 atoms, 432 k-points, 16-point q-mesh, 8,192-point fine k- and q-mesh): 24 min on 16 vCPUs (AMD EPYC).", "r²SCAN DFPT electron–phonon coupling with its ground state, Boltzmann resistivity and Eliashberg equations (6 atoms, 432 k-points, 16-point q-mesh, 27,648-point fine k- and q-mesh): 20 min on 60 vCPUs (Intel Xeon).", "Together these used 27 vCPU-hours."]}}